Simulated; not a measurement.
{"formula": "TiMnRuGe", "space_group": "I-4m2", "property": "magnetic moments under pressure", "method": {"name": "r²SCAN, from cells of slightly less and more volume with the shape and atoms relaxed, at 0 K", "program": "dft", "known_error": "In our tests of r²SCAN on three strongly magnetic metals, the net moment's fall with pressure was within 12% of the measured one in two of them, but three times too small in YFe₂, and in 29 crystals whose d ln m/d ln V was 1 or more, another meta-GGA found no magnetic order in half, and typically differed by a factor of two in the rest."}, "notes": ["The remaining notes are on the crystal's structure and ground state.", "r²SCAN can give a metal moments that are too large, or that the real one lacks, and can choose the wrong order."], "structure": {"cell": {"a": 4.039, "c": 6.879}, "sites": [["Ti", "2a", 0, 0, 0], ["Mn", "2c", 0, 0.5, 0.25], ["Ru", "2d", 0, 0.5, 0.75], ["Ge", "2b", 0, 0, 0.5]], "relaxed_in": "r²SCAN", "starting_structure": "a calculated one from the Open Quantum Materials Database"}, "values": {"log_moment_slope_with_log_volume": 1.16, "hydrostatic_bulk_modulus_GPa": 168}, "ground_state": {"method": "r²SCAN", "program": "dft", "energy_above_hull_meV_per_atom": 150, "magnetic_order": "antiferromagnetic"}, "notes_on_the_results": {"notes": ["With 2% less and more volume (steps of 0.02 in ln V), and the shape and atoms relaxed, in the same magnetic order, the pressure changes by +3.49 and −3.21 GPa, which is a bulk modulus of 168 GPa. Each 1% of volume changes a by 0.29% and c by 0.43%.", "The integral of the spin density's size, which is 0.99 μB per atom, changes by −2.43% when squeezed and by +2.22% when stretched, so d ln m/d ln V is 1.16.", "The remaining notes are on the crystal's structure and ground state.", "The crystal's relaxation began in space group F-43m with 4 atoms in the primitive cell, and didn't keep that symmetry."]}, "run_times": {"this_property": ["r²SCAN relaxation in a fixed cell, 7 runs (8 atoms, 720 k-points, spin-polarised, 1 step): 12 to 26 s each on 16 vCPUs, summing to 2.3 min."]}}